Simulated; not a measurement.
{"formula": "Cu(NO3)2", "space_group": "P-1", "property": "magnetic ground state among collinear orders", "method": {"name": "r²SCAN+U+rVV10 (U = 3 eV on Cu)", "program": "dft", "known_error": "It can choose the wrong order, or give one to a crystal that really has none, and on three antiferromagnets of divalent Cu in our tests, r²SCAN with a U made the strongest coupling 1.3 to 1.9 times the measured one. Its competing phases and elements may have used any of our builds. Put on one zero, their energies agreed within 0.13 meV per atom in nine of ten, but about one magnetic run in fifty ended in another state."}, "notes": ["The moments are spins alone, and a site's is that within a sphere whose radius is about 0.4 of its atom's shortest bond.", "A label such as O1 counts that element's sites, in the structure's order.", "In our tests on ten oxides and oxychlorides of divalent Cu, the gap in r²SCAN with a U missed measured ones by 0.4 eV on average, and was from 1.0 too narrow to 0.4 too wide."], "caution": "Some of these results are doubtful; see the notes after them.", "structure": {"cell": {"a": 4.533, "b": 4.754, "c": 4.948, "alpha": 93.4, "beta": 90.54, "gamma": 117.91}, "sites": [["Cu", "1a", 0, 0, 0], ["N", "2i", 0.3401, 0.6726, 0.7631], ["O", "2i", 0.0659, 0.6823, 0.766], ["O", "2i", 0.3412, 0.415, 0.7476], ["O", "2i", 0.3917, 0.066, 0.2295]], "relaxed_in": "r²SCAN+U+rVV10 (U = 3 eV on Cu)", "starting_structure": "a calculated one from the Alexandria database"}, "values": {"magnetic_order": "ferromagnetic", "kind_of_order_is_decided_in_this_method": false, "net_moment_μB_per_formula_unit": 1.0, "magnetisation_T": 0.12, "site_moments_μB": {"Cu": 0.72, "O1": 0.05, "O3": 0.04}, "list_of_orders": [{"order": "spins opposed in none of the Cu–Cu pairs at 4.53 Å, all at 4.75 Å and all at 4.95 Å", "energy_meV_per_magnetic_atom": -0.2}, {"order": "spins opposed in none of the Cu–Cu pairs at 4.53 Å, all at 4.75 Å and half at 4.95 Å", "energy_meV_per_magnetic_atom": -0.1}, {"order": "spins opposed in none of the Cu–Cu pairs at 4.53 Å, half at 4.75 Å and all at 4.95 Å", "energy_meV_per_magnetic_atom": -0.1}, {"order": "spins opposed in none of the Cu–Cu pairs at 4.53 Å, all at 4.75 Å and none at 4.95 Å", "energy_meV_per_magnetic_atom": -0.1}, {"order": "parallel spins", "energy_meV_per_magnetic_atom": 0}, {"order": "spins opposed in all of the Cu–Cu pairs at 4.53 Å, all at 4.75 Å and none at 4.95 Å", "energy_meV_per_magnetic_atom": 4.9}]}, "ground_state": {"method": "r²SCAN+U+rVV10", "program": "dft", "energy_above_hull_meV_per_atom": 8}, "notes_on_the_results": {"notes": ["By their coarse meshes of k-points, the list's energies can be several meV off.", "The crystal lies 8 meV per atom above another structure of this formula, one from the Materials Project in space group Pmn2_1.", "The magnetic order is undecided, since the lowest states are too close to rank with confidence. One of them has opposed spins and no net moment, and the values are for another.", "No state is clearly lower than this one, of those found from 17 collinear starts. The list's distances and energies, per Cu, are from rougher runs with fewer k-points, on the structure relaxed from parallel spins. With the full k-points, and relaxed only where that promised a gain, the best other state lies 0.2 meV per Cu lower. That is so slight that parallel spins are shown by convention. The gap depends on the order: in r²SCAN+U+rVV10 and on the same k-points, another state, with opposed spins and no net moment, has a gap that is 0.10 eV wider. The list leaves out further states, from −0.1 up.", "The electrons with a U may settle in several states, and this is the lowest that a search found in this cell."]}}